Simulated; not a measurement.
{"series": "Loss of F from SiFₙ(OMe)₄₋ₙ as a radical, in the gas", "what_changes": "the number of F ligands, n", "about": "These values are gathered from the members' own records, and the series may have further members that aren't given here. A pair of members is compared in the methods that have both. The methods disagree on it if two put it in opposite orders, each by more than any stated margin, and it's otherwise too close to tell if one is within that margin. Signs are counted likewise. A percentage is null where the mean size is within the margin. Agreement between methods doesn't show that they're right.", "quantities": [{"quantity": "the reaction's enthalpy at 298 K, in kJ/mol", "methods_and_checks": ["Single points, in Gaussian bases, on PBE0-D3(BJ) structures, with shared vibrational and spin–orbit terms. CCSD(T) is in a triple-zeta basis, with MP2's correction to quadruple zeta. A member may never have been made. The check that follows covers only the members that are marked as within it. On 36 measured main-group bond enthalpies (nearly all to H, halogens or alkyls, and none of them to Ga or In), ωB97M-V is off by a mean of 10 kJ/mol (3.1%), and passes the marks that were set beforehand."], "members": [{"member": "SiF(OMe)3", "note": "It's within the check.", "ωB97M-V": 689.5, "PBE0-D3(BJ)": 658.9, "r²SCAN-D4": 666.8, "ωB97M(2)": 682.2, "CCSD(T)": 688.7}, {"member": "SiF3(OMe)", "note": "It's within the check.", "ωB97M-V": 683.9, "PBE0-D3(BJ)": 655.7, "r²SCAN-D4": 665.0, "ωB97M(2)": 678.2, "CCSD(T)": 688.0}, {"member": "SiF4", "note": "It's within the check.", "ωB97M-V": 681.2, "PBE0-D3(BJ)": 654.2, "r²SCAN-D4": 664.1, "ωB97M(2)": 675.5, "CCSD(T)": 686.8}], "agreement": {"margin": 4.0, "all methods": {"on_each_member's_sign": {"agree": 3, "disagree": 0}, "on_each_pair's_order": {"agree": 0, "disagree": 0, "too_close_to_tell": 3}}, "PBE0-D3(BJ) against ωB97M-V": {"on_each_member's_sign": {"agree": 3, "disagree": 0}, "on_each_pair's_order": {"agree": 1, "disagree": 0, "too_close_to_tell": 2}, "mean_difference": -28.6, "mean_absolute_difference_as_percent_of_the_mean_size": 4.2, "mean_absolute_difference_in_changes_between_members_as_percent_of_their_mean_size": 43.4}, "r²SCAN-D4 against ωB97M-V": {"on_each_member's_sign": {"agree": 3, "disagree": 0}, "on_each_pair's_order": {"agree": 0, "disagree": 0, "too_close_to_tell": 3}, "mean_difference": -19.6, "mean_absolute_difference_as_percent_of_the_mean_size": 2.9, "mean_absolute_difference_in_changes_between_members_as_percent_of_their_mean_size": 67.5}, "ωB97M(2) against ωB97M-V": {"on_each_member's_sign": {"agree": 3, "disagree": 0}, "on_each_pair's_order": {"agree": 1, "disagree": 0, "too_close_to_tell": 2}, "mean_difference": -6.23, "mean_absolute_difference_as_percent_of_the_mean_size": 0.9, "mean_absolute_difference_in_changes_between_members_as_percent_of_their_mean_size": 19.3}, "CCSD(T) against ωB97M-V": {"on_each_member's_sign": {"agree": 3, "disagree": 0}, "on_each_pair's_order": {"agree": 0, "disagree": 0, "too_close_to_tell": 3}, "mean_difference": 2.97, "mean_absolute_difference_as_percent_of_the_mean_size": 0.5, "mean_absolute_difference_in_changes_between_members_as_percent_of_their_mean_size": 77.1}}}, {"quantity": "the length of the bond that breaks, in Å", "methods_and_checks": ["Relaxed in PBE0-D3(BJ), in the DFT code. On 33 measured gas-phase bond lengths, PBE0-D3(BJ) is off by a mean of 0.009 Å (0.5%), and passes the marks that were set beforehand."], "members": [{"member": "SiF(OMe)3", "PBE0-D3(BJ)": 1.598}, {"member": "SiF3(OMe)", "PBE0-D3(BJ)": 1.573}, {"member": "SiF4", "PBE0-D3(BJ)": 1.561}]}]}